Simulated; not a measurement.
{"formula": "NaNbN2", "space_group": "R-3m", "property": "refractive index and optical absorption", "method": {"name": "r²SCAN by independent particles, moved to HSE06's gap, without excitons, local fields, phonons or spin–orbit coupling", "program": "dft", "known_error": "In our tests on 54 crystals with direct gaps over 1.2 eV, it missed the refractive index measured below the gap by 3% on average, while Abbe numbers were about a quarter too high, and absorption near the edge was often only half the measured."}, "notes": ["The onsets share the error of HSE06's gap. In our tests on 150 semiconductors to which it gave 1 to 4 eV, HSE06 missed the measured gap by 0.3 eV on average, and was up to about 1 eV too narrow in ionic ones.", "The remaining notes are on the crystal's structure and ground state.", "A real form can lie above another if it is made at high pressure or temperature. DFT can also misrank two forms, as r²SCAN puts rutile above anatase, and hcp Co above bcc.", "The gap in r²SCAN is typically 20 to 30% too narrow, by our tests."], "structure": {"cell": {"a": 3.126, "c": 16.883}, "sites": [["Na", "3a", 0, 0, 0], ["Nb", "3b", 0, 0, 0.5], ["N", "6c", 0, 0, 0.2312]], "relaxed_in": "r²SCAN", "starting_structure": "a calculated one from the Materials Project"}, "values": {"refractive_index_at_long_wavelengths": 2.94, "electronic_permittivity": 8.62, "refractive_index_at_589_nm": 3.55, "refractive_index_at_589_nm_by_polarisation": {"across c": 3.93, "along c": 2.63}, "birefringence_at_long_wavelengths": 0.752, "birefringence_at_589_nm": 1.304, "abbe_number": null, "onset_of_direct_absorption_at_1_per_μm_eV": 2.22, "onset_above_band_gap_eV": 0.31, "onset_of_direct_absorption_at_10_per_μm_eV": 2.27, "direct_absorption_at_589_nm_per_μm": 0, "efficiency_of_an_ideal_solar_cell_0.5_μm_thick_by_direct_absorption_percent": 15.1}, "ground_state": {"method": "r²SCAN", "program": "dft", "energy_above_hull_meV_per_atom": 12, "magnetic_order": "none"}, "notes_on_the_results": {"notes": ["Every transition is moved up by 0.62 eV, which makes the least direct gap 2.22 eV, as in HSE06. The band gap in HSE06 is 1.91 eV, and without phonons nothing is absorbed between the two.", "The transition across r²SCAN's least direct gap, at Γ, is allowed: its Kane energy 2|p|²/m is 3.33 eV, as a mean over polarisations (5.0 across c and 0.03 along c). Several states lie at each end, and the Kane energy is summed over those at one end.", "Some polarisation reaches 1 per μm at 2.22 eV, and at 2.84 eV all of them do, a spread of 0.62 eV. By axis, it is first reached at 2.22 eV across c and 2.84 eV along c.", "Up to 9 eV, the mean ε₂, smoothed, has peaks of 13 at 3.6 eV, 8.9 at 5.1 eV and 8.8 at 7.3 eV.", "The mean index rises by 0.1830 from 656 to 486 nm, for an Abbe number of 14.0, which doesn't count, since the crystal absorbs at or near those wavelengths.", "Sunlight (AM1.5G) offers 16.8 mA/cm² above the band gap of 1.91 eV, of which a film 500 nm thick on a mirror, with no reflection at its front, absorbs 10.3 by direct transitions. With only the radiative loss of a perfect absorber with that gap, a film's efficiency would be 15.1%. With so indirect a gap a real film also absorbs with a phonon's help, as silicon does, and could be far more efficient.", "The remaining notes are on the crystal's structure and ground state.", "The crystal lies 12 meV per atom above another structure of this formula, one from our own calculations in space group P2/c."]}, "run_times": {"this_property": ["HSE06 single point with band energies (4 atoms, 432 k-points, bands at 5 k-points): 10 s on 16 vCPUs (AMD EPYC).", "r²SCAN single point with independent-particle optics, 2 runs (4 atoms, 432 k-points): 4 s (1 k-point for the optics, 12 empty bands) and 34 s (17 empty bands) on 4 vCPUs (AMD EPYC).", "Together these used 5.2 vCPU-minutes."]}}